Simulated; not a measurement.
{"formula": "CoCu3Be4", "space_group": "P4/mmm", "property": "optical response and colour of a metal", "method": {"name": "r²SCAN", "program": "dft", "known_error": "In our tests on 21 metals, its reflectance near 633 nm missed the measured one by 4 percentage points in the median, but by 19 to 28 in copper, TiN and AuAl₂, and in an earlier test by 38 in VN."}, "notes": ["The spectrum is that of independent particles, without local fields or spin–orbit coupling. The free electrons' damping isn't calculated, but taken as 0.1 eV. The transitions between bands are smeared by 0.1 eV, and their lifetimes, which would smooth peaks and dips, are left out.", "A reflectance is a flat surface's at normal incidence, and the colour is that of its mirror reflection in daylight. They and ε are means over polarisations. The film is free-standing and has that mean ε, and the sunlight is AM1.5G. The sphere is far smaller than the wavelength, and a value for a range is a mean over photon energy.", "r²SCAN puts the filled d bands of Cu too high, so any transitions from them begin too low, in a true metal by some tenths of an eV.", "The lowest plasmon is taken as the first energy at which ε₁ rises through zero with an ε₂ under 2, or under 5 if that zero is sharp. The strongest peak of energy loss can lie far higher. Over 8 eV ε₁ often grazes zero, so the plasmon can be many eV wide, and another zero could have counted. Its energy hasn't been tested against measurement.", "The remaining notes are on the crystal's structure and ground state.", "r²SCAN puts the magnetic metals Cr, Fe and Co too low in energy beside many of their compounds, so one that has been made can seem unstable, most of all where that element is among its competing phases."], "values": {"unscreened_plasma_energy_of_free_electrons_eV": 6.57, "least_unscreened_plasma_energy_over_polarisations_eV": 5.17, "polarisation_of_plasmon_and_onset": "across c", "lowest_plasmon_eV": 17.6, "interband_onset_eV": null, "reflectance_percent": {"450 nm": 61, "550 nm": 71, "633 nm": 74, "650 nm": 75}, "permittivity_at_633_nm": {"ε1": -15, "ε2": 13}, "interband_ε2": {"0.5 eV": 47, "0.75 eV": 53, "1 eV": 42, "1.25 eV": 38, "1.5 eV": 22, "2 eV": 12, "3 eV": 6.2, "5 eV": 7.9}, "plasmonic_quality_−ε1/ε2_at_633_nm": 1.2, "colour_CIELAB": {"L*": 87, "a*": 0, "b*": 8, "C*": 8}, "sunlight_absorbed_by_an_opaque_piece_percent": 26, "daylight_through_a_10_nm_film_percent": 32, "width_of_hyperbolic_range_eV": 0.0, "absorption_of_a_small_sphere_in_water_um2_per_um3": {"400 to 700 nm": 26, "700 to 1350 nm": 2.8}, "mean_interband_ε2_from_800_to_2500_nm": 41}, "structure": {"cell": {"a": 2.628, "c": 10.745}, "sites": [["Co", "1a", 0, 0, 0], ["Cu", "1b", 0, 0, 0.5], ["Cu", "2g", 0, 0, 0.243], ["Be", "2h", 0.5, 0.5, 0.1093], ["Be", "2h", 0.5, 0.5, 0.3751]], "relaxed_in": "r²SCAN", "starting_structure": "a calculated one from the Alexandria database"}, "ground_state": {"method": "r²SCAN", "program": "dft", "energy_above_hull_meV_per_atom": 6, "magnetic_order": "none"}, "notes_on_the_results": {"notes": ["The free electrons' plasma energy is 6.57 eV (7.2 across c and 5.2 along c). The plasmon is given for light polarised across c, where the crystal conducts best. That polarisation's ε₁ first rises through zero at 3.63 eV, but with an ε₂ of 4.7 that is too damped to count as a plasmon. With such a loss a zero counts only if its width is under a fifth of its energy, and this one's width is 1.92 eV. The lowest zero that is sharp, or has little loss, is the plasmon at 17.60 eV.", "Up to 8 eV, the mean ε₂ of the transitions between bands has a local peak of 9.1 at 5.6 eV. For light polarised across c, the ε₂ of the transitions between bands is already over 1 at 0.3 eV, the lowest energy that is looked at, so no onset is given. A clear window, in which it stays under 1 just above the plasmon, is looked for only where the plasmon lies under 5 eV.", "Between 0.5 and 5 eV, a small sphere of it in water absorbs with its most prominent peak at 3.64 eV, where its cross-section for each volume is 62 μm² per μm³ and ε is −3.3 + 4.9i for the polarisation that absorbs most. The sphere's plasmon needs ε₁ near −3.5 and a small ε₂.", "From 3.64 eV to 4.17 eV, ε₁ is negative for one polarisation and positive for another. But to count as hyperbolic it has to be larger in size than ε₂ in both, and no such range is 0.05 eV wide. Within that stretch it comes nearest at 3.93 eV, where ε is 1.3 + 4.9i across c and −1.2 + 4.2i along c."]}, "run_times": {"this_property": ["r²SCAN single point with independent-particle optics (8 atoms, 768 k-points, 192-point k-mesh for the optics, 75 bands, k·p interpolation between the k-points): 38 s on 4 vCPUs (Intel Xeon)."]}}